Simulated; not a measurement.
{"formula": "SrCa2Pd2Pt7", "space_group": "R-3m", "property": "relaxed structure and formation energy", "method": {"name": "r²SCAN", "program": "our DFT code", "known_error": "On alloys and other crystals with few anions or none in our tests, it missed measured formation enthalpies by 0.05 eV per atom and volumes by 1.5% on average. Its competing phases and elements may have used any of our builds. Put on one zero, their energies agreed within 0.13 meV per atom in nine of ten, but about one magnetic run in fifty ended in another state."}, "notes": ["A learned potential took the relaxation's first steps, and DFT finished it. No distortion of lower symmetry was looked for, except any that an order of spins or orbitals brings, so the crystal may be unstable against one.", "The values with spin–orbit coupling rest on a further run, with no atom moved. All the others leave it out. In our tests on six compounds, our DFT code and VASP differed by 0.01 eV per atom on average in the coupling's effect on the formation energy.", "The hull is built from a list of measured and predicted phases of these elements, in the same method. Most of those were relaxed by a learned potential and then loosely by DFT, which in a few left the potential's cell as it was.", "In our tests the cohesive energies of 22 transition metals missed by 0.4 eV per atom on average, and a compound carries its elements' errors in proportion.", "The states at the Fermi level are averaged over about 0.1 eV.", "A label such as Pt1 counts that element's sites, in the structure's order.", "The formation energy is relative to fcc Sr (ferromagnetic in r²SCAN, unlike the real metal; the moments lower that metal by about 8 meV per Sr atom), fcc Ca, fcc Pd (ferromagnetic in r²SCAN, unlike the real metal; the moments lower that metal by about 10 meV per Pd atom) and fcc Pt.", "Our list of phases has no other structure of this formula, so none was compared."], "structure": {"cell": {"a": 5.396, "c": 26.492}, "sites": [["Sr", "3a", 0, 0, 0], ["Ca", "6c", 0, 0, 0.1414], ["Pd", "6c", 0, 0, 0.332], ["Pt", "3b", 0, 0, 0.5], ["Pt", "18h", 0.1651, 0.8349, 0.248]], "relaxed_in": "r²SCAN", "before_relaxation": {"source": "a calculated one from the Open Quantum Materials Database", "space_group": "R-3m", "cell": {"a": 5.437, "c": 26.782}, "sites": [["Sr", "3a", 0, 0, 0], ["Ca", "6c", 0, 0, 0.1413], ["Pd", "6c", 0, 0, 0.3321], ["Pt", "3b", 0, 0, 0.5], ["Pt", "18h", 0.1651, 0.8349, 0.2478]]}}, "values": {"formation_energy_eV_per_atom": -0.831, "energy_above_hull_meV_per_atom": 0, "cohesive_energy_eV_per_atom": 5.32, "band_gap_eV": 0.0, "states_at_fermi_level_per_eV_per_atom": 0.48, "unenhanced_sommerfeld_coefficient_mJ_per_K2_per_mol_of_atoms": 1.14, "density_g_per_cm3": 13.02, "volume_Å3_per_atom": 18.56, "magnetic_order": "none", "formation_energy_with_spin_orbit_eV_per_atom": -0.809, "band_gap_with_spin_orbit_eV": 0.0, "states_at_fermi_level_with_spin_orbit_per_eV_per_atom": 0.48, "dimensions_of_bonding": 3, "is_polar": false, "nearest_neighbours_Å": {"Pt–Pt": 2.67, "Pd–Pt": 2.71, "Ca–Pt": 3.08, "Sr–Pd": 3.12}, "neighbours": {"Sr": "6 Pd at 3.12 Å, 12 Pt at 3.52 Å and 2 Ca at 3.75 Å", "Ca": "12 Pt (6 at 3.08, 3 at 3.19 and 3 at 3.22 Å), 3 Ca at 3.39 Å and 1 Sr at 3.75 Å", "Pd": "6 Pt (3 at 2.71 and 3 at 2.78 Å), 3 Sr at 3.12 Å and 3 Pd at 3.12 Å", "Pt1": "6 Pt at 2.67 Å and 6 Ca at 3.19 Å [icosahedron]", "Pt2": "5 Pt (3 at 2.67 and 2 at 2.72 Å), 2 Pd at 2.71 and 2.78 Å, 3 Ca (2 at 3.08 and 1 at 3.22 Å) and 2 Sr at 3.52 Å [icosahedron]"}, "lowest_mixture_of_other_formulas": [{"formula": "Ca3Pd2Pt7", "space_group": "R-3m", "share_of_atoms": 0.667, "formation_energy_eV_per_atom": -0.821, "structure_is_from": "OQMD"}, {"formula": "Sr3Pd2Pt7", "space_group": "R-3m", "share_of_atoms": 0.333, "formation_energy_eV_per_atom": -0.781, "structure_is_from": "OQMD"}], "energy_above_that_mixture_meV_per_atom": -23}, "repeats": [{"of": "relaxation and ground state", "report": ["VASP relaxed SrCa₂Pd₂Pt₇ again in r²SCAN, from our DFT code's structure but with its own starting spins, with VASP's own PAW files and energies of the elements. Our DFT code's values are in brackets.", "It has space group R-3m, with a = 5.394 Å (5.396 Å), c = 26.507 Å (26.492 Å), and no atom shifted by more than 0.002 Å within the cell.", "Formation energy: −0.834 eV per atom (−0.831).", "Volume: 18.55 Å³ per atom (18.56).", "Gap: 0.00 eV (0.00)."], "run_times": {"this_calculation": ["The learned potential PET-OMat, finite-difference Hessian to precondition DFT's relaxation (12 atoms): 8 s on 4 vCPUs (AMD EPYC)."]}}], "notes_on_the_results": {"notes": ["The relaxed crystal is itself among the listed phases, one from OQMD.", "No lower state came from starting with parallel spins."]}, "run_times": {"relaxation_and_ground_state": ["The learned potential PET-MAD, first guess at the structure, which DFT may not use (12 atoms): 13 s on 4 vCPUs (AMD EPYC).", "Our DFT code, r²SCAN single point, 5 runs (12 atoms): from 12 s (49 k-points, spin-polarised) to 24 s (500 k-points) on 4 vCPUs (AMD EPYC), summing to 90 s.", "Our DFT code, r²SCAN relaxation, 2 runs (12 atoms): 11 s (196 k-points, 5 steps) and 13 s (500 k-points, 4 steps) on 16 vCPUs (AMD EPYC).", "Our DFT code, r²SCAN single point with band energies (12 atoms, 242 k-points, bands at 98 k-points): 11 s on 16 vCPUs (AMD EPYC).", "Our DFT code, r²SCAN single point with density of states (12 atoms, 108 k-points, 864-point k-mesh for the density of states): 14 s on 16 vCPUs (Intel Xeon).", "Our DFT code, r²SCAN+SOC single point with density of states (12 atoms, 108 k-points, 864-point k-mesh for the density of states): 34 s on 16 vCPUs (AMD EPYC).", "Together these used 29 vCPU-minutes."]}}